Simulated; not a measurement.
{"formula": "MnFe2", "space_group": "Cmcm", "property": "magnetocrystalline anisotropy and orbital moments", "method": {"name": "r²SCAN with spin–orbit coupling, in the projected form, by second variation, summed by tetrahedra", "program": "dft", "known_error": "On 20 ferromagnetic metals in our tests, given their measured structures and orders, it had the measured easy direction for 16 and the anisotropy constant within a factor of two for 10, but another order can reverse its sign. r²SCAN has no unique form for spins that can tilt. On 60 random magnets with small cells, in the DFT code but with smearing, older PAW data and coarser k-meshes, the spin–orbit part in its multicollinear form, which we trust less, differed from the projected form's by a median of 21%, and had the other sign for 6. In the projected form, second variation came within 10% of self-consistent runs for 56 of the 58 of those that had both."}, "notes": ["The anisotropy is for 0 K, and includes the dipolar energy. We haven't tested the orbital moments against measurements.", "The remaining notes are on the crystal's structure and ground state.", "r²SCAN puts the magnetic metals Cr, Fe and Co too low in energy beside many of their compounds, so one that has been made can seem unstable, most of all where that element is among its competing phases.", "r²SCAN can give a metal moments that are too large, or that the real one lacks, and can choose the wrong order.", "r²SCAN's large moments on Mn made several metals' volumes over 5% too large in our tests."], "caution": "Some of these results are doubtful; see the notes after them.", "structure": {"cell": {"a": 3.711, "b": 11.027, "c": 3.758}, "sites": [["Mn", "4c", 0, 0.0813, 0.25], ["Fe", "4c", 0, 0.4055, 0.25], ["Fe", "4c", 0, 0.7498, 0.25]], "relaxed_in": "r²SCAN", "starting_structure": "a calculated one from the Alexandria database"}, "values": {"anisotropy_constant_MJ_per_m3": 0.024, "anisotropy_energy_meV_per_magnetic_atom": 0.002, "easy_axis": "a", "hard_axis": "b", "direction_is_clear_of_the_k_point_error": true, "orbital_moments_μB": {"spins along a": {"Mn": 0.004, "Fe1": 0.049, "Fe2": 0.047}, "spins along c": {"Mn": 0.004, "Fe1": 0.048, "Fe2": 0.046}}}, "ground_state": {"method": "r²SCAN", "program": "dft", "energy_above_hull_meV_per_atom": 98, "magnetic_order": "antiferromagnetic"}, "notes_on_the_results": {"notes": ["In the calculated order, spins are parallel out to 2.54 Å, and opposed in all of the Mn–Mn pairs at 2.60 Å and in none of the Fe2–Mn pairs at 2.63 Å. An element's sites are numbered as they come in the structure. The real crystal's pattern can be another.", "Spin–orbit coupling is added to the collinear state by second variation. In r²SCAN the spin moments within atomic spheres are Mn ±3.51, Fe1 ±2.89, Fe2 ±3.04 μB. The magnetic atoms are taken to be those of Mn, Fe1 and Fe2.", "The easiest direction is a. Spins along c cost 0.0020 meV per magnetic atom more, and along b, the hardest, 0.1911. The barrier between the first two is K = 0.024 MJ/m³, to within about 0.005 from the k-points and how they are summed.", "In meV per magnetic atom, the energy along c less that along a is made of +0.0008 from spin–orbit coupling in second variation with smearing, −0.0007 from removing the smearing and +0.0019 from the dipolar fields between the atoms (without a sample's shape). Half the change in each element's spin–orbit energy is Mn +0.0028, Fe −0.0019. That splits what two elements cause together equally between them, and would add up to the first part if second order were exact. The shares leave out what removing the smearing adds, so they are at best a rough guide to which element causes the anisotropy.", "Orbital moments are means over a site's atoms, projected on orthogonalised (Löwdin) atomic orbitals, in second variation, and positive where parallel to the atom's spin.", "The elements' parts nearly cancel, so second variation may be far off a self-consistent result.", "The dipolar part is summed over the spin density of the run without spin–orbit coupling. It leaves out each atom's field on itself, taking an atom to be all the points that lie nearest to it.", "In its projected form, r²SCAN sees the spin density only along the direction that is being tested, so a tilt of the spins away from that direction has no exchange field.", "The finest k-mesh has 2,592 points. The directions' energies are summed on it by tetrahedra, which have no smearing but converge more slowly with the k-mesh. The density, the spin and orbital moments and the elements' shares have a Gaussian smearing of 0.1 eV. The PAW data and the cutoff, of 561 eV, are the defaults of the DFT code."]}, "run_times": {"this_property": ["r²SCAN single point (12 atoms, 324 k-points, spin-polarised): 32 s on 8 vCPUs (Intel Xeon).", "NumPy and SciPy, dipolar sum over the spin density: 6 s on 8 vCPUs (Intel Xeon).", "r²SCAN single point with force-theorem magnetic anisotropy, continued from the converged state (12 atoms, 324 k-points, 2,592-point k-mesh for the non-self-consistent bands, spin-polarised): 7.6 min on 8 vCPUs (Intel Xeon).", "Together these used 66 vCPU-minutes."]}}